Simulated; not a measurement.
{"formula": "AgTi2S4", "space_group": "C2/m", "property": "magnetic ground state among collinear orders", "method": {"name": "r²SCAN", "program": "dft", "known_error": "On metals with no moment on V to Ni or in an f shell in our tests, it told rightly whether a magnet has a net moment or is an antiferromagnet in 4 of 7, gave moments to 7 of 18 that have no magnetic order, and made weak magnets' moments several times too large. Its competing phases and elements may have used any of our builds. Put on one zero, their energies agreed within 0.13 meV per atom in nine of ten, but about one magnetic run in fifty ended in another state."}, "notes": ["The moments are spins alone, and a site's is that within a sphere whose radius is about 0.4 of its atom's shortest bond.", "The polarisation is averaged over about 0.1 eV."], "caution": "Some of these results are doubtful; see the notes after them.", "values": {"magnetic_order": "ferromagnetic", "kind_of_order_is_decided_in_this_method": false, "net_moment_μB_per_formula_unit": 0.54, "magnetisation_T": 0.047, "site_moments_μB": {"Ti": 0.21}, "spin_polarisation_at_fermi_level_percent": 36, "list_of_orders": [{"order": "no moments", "energy_meV_per_magnetic_atom": -1.2}, {"order": "parallel spins", "energy_meV_per_magnetic_atom": 0}]}, "structure": {"cell": {"a": 14.133, "b": 3.461, "c": 5.975, "beta": 113.88}, "sites": [["Ag", "2a", 0, 0, 0], ["Ti", "4i", 0.2515, 0, 0.2448], ["S", "4i", 0.1385, 0, 0.8068], ["S", "4i", 0.3585, 0, 0.6853]], "relaxed_in": "r²SCAN", "starting_structure": "a calculated one from the Alexandria database"}, "ground_state": {"method": "r²SCAN", "program": "dft", "energy_above_hull_meV_per_atom": 19}, "notes_on_the_results": {"notes": ["By their coarse meshes of k-points, the list's energies can be several meV off.", "The magnetic order is undecided, since the lowest states are too close to rank with confidence. One of them has no moments, and the values are for another. DFT often gives a metal weak moments that the real one lacks, so this one's may not be real.", "This is the lowest state found from 13 collinear starts. The list's distances and energies, per Ti, are from rougher runs with fewer k-points, on the structure relaxed from parallel spins. With the two compared states relaxed and with the full k-points, the best other state lies 0.6 meV per Ti higher."]}}